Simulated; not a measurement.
{"formula": "Hg3SnTe2F6", "space_group": "C2/m", "property": "orbital make-up of the electronic states", "method": {"name": "r²SCAN+rVV10, with Löwdin's projections of the states", "program": "our DFT code", "known_error": "In our tests on 61 crystals, our DFT code and VASP agreed within 0.05 eV on a centre and 1 point on a share nine times in ten, but another choice of orbitals often changes a share by 10 to 60% of itself, and typically moves a centre by 0.1 eV, or by 0.3 for an early metal's d and 0.7 for a metal's p."}, "notes": ["Our DFT code projects the states on free atoms' orbitals, made orthogonal by Löwdin's method, and our own script averages over energy, so counts and shares are approximate.", "A shell's centre is the mean energy of the middle 80% of its filled states, over all its element's atoms, and its marks are the means around their 10% and 90% points. Its count includes its share of the bonds, so a formally empty shell has one too.", "What a shell has below the lowest energy that is counted, as in the 2s bands of N, O and F, is left out, so its count can be short.", "Energies are from the valence-band top, and states are counted down to −12 eV, or −17 for Hg 5d, Sn 5s and Te 5s. A shell may have gaps between its marks, so its centre is a mean and needn't be a level. Weight in a distant band can pull a mark far out, and the centre too.", "The shares of the highest filled and the lowest empty state are means over any states that are degenerate with them. Those within 0.3 eV can differ, since a flatter band nearby can outweigh that state.", "These states are calculated without spin–orbit coupling, which would split Hg 5d, Sn 5p and Te 5p.", "The remaining notes are on the crystal's structure and ground state.", "The gap of a halide in r²SCAN+rVV10 is typically 25 to 35% too narrow, by our tests."], "caution": "Some of these results are doubtful; see the notes after them.", "values": {"filled_shells": {"Hg 5d": {"electrons_per_atom": 9.9, "centre_eV": -5.4, "lower_mark_eV": -6.1, "upper_mark_eV": -4.5}, "Sn 5s": {"electrons_per_atom": 0.5, "centre_eV": -6.83, "lower_mark_eV": -6.9, "upper_mark_eV": -6.0}, "Sn 5p": {"electrons_per_atom": 0.7, "centre_eV": -4.31, "lower_mark_eV": -5.3, "upper_mark_eV": -3.0}, "Te 5s": {"electrons_per_atom": 1.9, "centre_eV": -10.16, "lower_mark_eV": -11.0, "upper_mark_eV": -5.0}, "Te 5p": {"electrons_per_atom": 4.4, "centre_eV": -1.4, "lower_mark_eV": -5.3, "upper_mark_eV": -0.2}, "F 2p": {"electrons_per_atom": 5.7, "centre_eV": -2.99, "lower_mark_eV": -5.0, "upper_mark_eV": -1.8}}, "shares_within_0.3_eV_of_the_valence_band_top_percent": {"Te 5p": 84, "F 2p": 4, "Hg 5d": 4, "Te 5s": 1, "the rest": 7}, "shares_within_0.3_eV_of_the_conduction_band_bottom_percent": {"Te 5p": 39, "Te 5s": 9, "Hg 5d": 5, "Sn 5s": 3, "F 2p": 2, "Sn 5p": 1, "the rest": 41}, "shares_of_the_highest_filled_state_percent": {"Te 5p": 90, "F 2p": 4, "Hg 5d": 2, "the rest": 5}, "shares_of_the_lowest_empty_state_percent": {"Te 5p": 39, "Te 5s": 11, "Hg 5d": 6, "Sn 5s": 5, "F 2p": 1, "the rest": 37}}, "structure": {"cell": {"a": 13.652, "b": 7.253, "c": 4.962, "beta": 100.2}, "sites": [["Hg", "2a", 0, 0, 0], ["Hg", "4f", 0.25, 0.25, 0.5], ["Sn", "2d", 0, 0.5, 0.5], ["Te", "4i", 0.198, 0, 0.1058], ["F", "4i", 0.3936, 0, 0.7229], ["F", "8j", 0.0739, 0.3011, 0.7232]], "relaxed_in": "r²SCAN+rVV10", "starting_structure": "a calculated one from the Alexandria database"}, "ground_state": {"method": "r²SCAN+rVV10", "program": "our DFT code", "energy_above_hull_meV_per_atom": 0, "magnetic_order": "none"}, "notes_on_the_results": {"notes": ["The rest of the states lies in shells that aren't named, such as most elements' outer s, or in no orbital, as between the atoms. At the conduction-band bottom it is so large that the named shells are a poor description. Most metals' empty p shells aren't projected on, so their neighbours' counts and shares take in part of that weight."]}, "run_times": {"this_property": ["Our DFT code, r²SCAN+rVV10 single point with density of states (12 atoms, 80 k-points, 972-point k-mesh for the density of states): 62 s on 16 vCPUs (Intel Xeon)."]}}